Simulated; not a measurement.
{"formula": "Sc2MgPt", "space_group": "P4/mmm", "property": "optical response and colour of a metal", "method": {"name": "r²SCAN", "program": "dft", "known_error": "In our tests on 21 metals, its reflectance near 633 nm missed the measured one by 4 percentage points in the median, but by 19 to 28 in copper, TiN and AuAl₂, and in an earlier test by 38 in VN."}, "notes": ["The spectrum is that of independent particles, without local fields or spin–orbit coupling. The free electrons' damping isn't calculated, but taken as 0.1 eV. The transitions between bands are smeared by 0.1 eV, and their lifetimes, which would smooth peaks and dips, are left out.", "A reflectance is a flat surface's at normal incidence, and the colour is that of its mirror reflection in daylight. They and ε are means over polarisations. The film is free-standing and has that mean ε, and the sunlight is AM1.5G. The sphere is far smaller than the wavelength, and a value for a range is a mean over photon energy.", "The lowest plasmon is taken as the first energy at which ε₁ rises through zero with an ε₂ under 2, or under 5 if that zero is sharp. The strongest peak of energy loss can lie far higher. Over 8 eV ε₁ often grazes zero, so the plasmon can be many eV wide, and another zero could have counted. Its energy hasn't been tested against measurement."], "structure": {"cell": {"a": 3.404, "c": 6.973}, "sites": [["Sc", "2g", 0, 0, 0.2817], ["Mg", "1c", 0.5, 0.5, 0], ["Pt", "1d", 0.5, 0.5, 0.5]], "relaxed_in": "r²SCAN", "starting_structure": "a calculated one from the Alexandria database"}, "values": {"unscreened_plasma_energy_of_free_electrons_eV": 4.31, "least_unscreened_plasma_energy_over_polarisations_eV": 3.35, "polarisation_of_plasmon_and_onset": "across c", "lowest_plasmon_eV": 11.97, "interband_onset_eV": null, "reflectance_percent": {"450 nm": 42, "550 nm": 50, "633 nm": 56, "650 nm": 57}, "permittivity_at_633_nm": {"ε1": -5.0, "ε2": 13}, "interband_ε2": {"0.5 eV": 102, "0.75 eV": 37, "1 eV": 24, "1.25 eV": 18, "1.5 eV": 14, "2 eV": 13, "3 eV": 6.6, "5 eV": 11}, "plasmonic_quality_−ε1/ε2_at_633_nm": 0.38, "colour_CIELAB": {"L*": 77, "a*": 1, "b*": 9, "C*": 9}, "sunlight_absorbed_by_an_opaque_piece_percent": 41, "daylight_through_a_10_nm_film_percent": 37, "width_of_hyperbolic_range_eV": 0.0, "absorption_of_a_small_sphere_in_water_um2_per_um3": {"400 to 700 nm": 27, "700 to 1350 nm": 7.2}, "mean_interband_ε2_from_800_to_2500_nm": 32}, "ground_state": {"method": "r²SCAN", "program": "dft", "energy_above_hull_meV_per_atom": 79, "magnetic_order": "none"}, "notes_on_the_results": {"notes": ["The free electrons' plasma energy is 4.31 eV (4.7 across c and 3.4 along c). The plasmon is given for light polarised across c, where the crystal conducts best. That polarisation's ε₁ first rises through zero at 2.74 eV, but with an ε₂ of 7.0 that is too damped to count as a plasmon. The lowest zero that is sharp, or has little loss, is the plasmon at 11.97 eV.", "Up to 8 eV, the mean ε₂ of the transitions between bands has local peaks of 106 at 0.4 eV and 11 at 5.2 eV. For light polarised across c, the ε₂ of the transitions between bands is already over 1 at 0.3 eV, the lowest energy that is looked at, so no onset is given. A clear window, in which it stays under 1 just above the plasmon, is looked for only where the plasmon lies under 5 eV.", "Between 0.5 and 5 eV, a small sphere of it in water absorbs with its most prominent peak at 2.96 eV, where its cross-section for each volume is 38 μm² per μm³ and ε is −1.9 + 5.9i for the polarisation that absorbs most. The sphere's plasmon needs ε₁ near −3.5 and a small ε₂.", "From 2.75 eV to 3.16 eV, ε₁ is negative for one polarisation and positive for another, and that is the widest of several such stretches. But to count as hyperbolic it has to be larger in size than ε₂ in both, and no such range is 0.05 eV wide. Within that stretch it comes nearest at 3.05 eV, where ε is 1.4 + 7.1i across c and −1.1 + 5.7i along c."]}, "run_times": {"this_property": ["r²SCAN single point with independent-particle optics (4 atoms, 810 k-points, 405-point k-mesh for the optics, 66 bands, k·p interpolation between the k-points): 29 s on 4 vCPUs (AMD EPYC)."]}}